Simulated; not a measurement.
{"material": "Lu on AlGaSb₂(001)", "family": "semiconductors under one contact", "design": {"semiconductor": "AlGaSb2", "face": "(001)", "contact": "Lu"}, "name": "Lu on AlGaSb₂(001)", "semiconductor": "AlGaSb2", "semiconductor_face": "(001)", "contact": "Lu", "contact_structure": "hcp", "contact_space_group": "P6_3/mmc", "spin": "none, so any magnetic order is left out", "terminating_element": null, "segregated_element": null, "method": "Periodic cells of alternating semiconductor and contact, each with two interfaces and its own orientation of the contact, which takes the strain. The learned potential PET-MAD chose each cell's endings and arrangement. Our DFT code then relaxed all but the semiconductor's middle in r²SCAN (PAW, 480 eV). A barrier joins r²SCAN's Fermi level to the bulk's HSE06 band edges through the electrostatic potential in that middle, with spin–orbit coupling in the valence edge. It and the interface energy are means of the cell's two interfaces. The interface energy is against the bulk semiconductor and the strained contact, whose strain energy is the learned potential's, at the chemical potentials given, which are in the middle of any range that is left free, and against the pure element for any added atoms. That with no reservoir has each cell at the potentials that favour it least, of those that the two crystals allow with the difference between the two mixed elements held as given. A relaxation has settled once its forces are under 0.12 eV/Å and the next step promises under 0.03 eV, or once they are under 0.35 eV/Å and two steps have gained under 0.03 eV.", "check_against_measurements": {"summary": "The calculated electron barriers were compared with 84 published values, for cleanly laid metals and a few silicides on 16 semiconductors, and their difference between two semiconductors under one contact was 0.42 eV off (root mean square), or 0.38 eV without two partly finished cases. Diamond, SiC, GaN and ZnO were then set aside, as their barriers had been 0.6 to 1.2 eV off in separate checks of changing the contact, and on the other eleven it was 0.30 eV off, against 0.58 eV for predicting none, with barriers that were 0.16 eV too low on average, and nearly 0.4 eV on ZnS, ZnTe and CdTe. The difference between two contacts on one III–V crystal was worse than predicting none, and so was that between two nitrides or other such compounds on Si or Ge. On Ge, counting a later comparison, six of the seven contacts that were calculated under 0.35 eV measure 0.49 to 0.60. The ordered alloys, InAs, GaSb, AlSb, AlP, BP, BAs, BeTe, CdSe, the polar faces of CdS, compound contacts on any of these but Si and Ge, hole barriers, interface energies and the effect of changing the face are unchecked.", "properties": {"electron barrier": {"bar": "missed, with an error in a change of 0.42 eV, against a bar of 0.40 and 1.50 for predicting no change, once two partly finished cases are counted", "least_change_taken_as_resolved": "0.45 eV"}}, "failed": {"a barrier's change between two contacts on one III–V crystal": "an error in a change of 0.22 eV, against a bar of 0.40 and 0.17 for predicting no change", "a barrier's change between two nitrides or other such compounds on Si or Ge": "an error in a change of 0.36 eV, against a bar of 0.40 and 0.26 for predicting no change"}}, "known_limit": "Where our DFT code holds a lanthanide's 4f shell in the core, it uses pslibrary's PAW files with an added f projector. That projector was set by agreement with VASP, so a repeat in VASP isn't wholly independent.", "notes": ["the 4f electrons of Lu are held in the core, as for a trivalent atom", "every interface is clean and at 0 K; the search lets the outer 3 to 4 Å of each crystal mix, which for a reactive metal can take up most or all of the contact, as that may be only 11 Å thick", "the search is short and can miss the lowest arrangement, and the barriers have no image lowering or band bending", "the k-mesh is shifted to leave out the zone's centre, so states at a band's very edge aren't sampled; a negative barrier means that the Fermi level lies in the band, and its size is rough", "VASP supplied the band edges' small steps from the k-mesh to the true extrema, and the spin–orbit shift", "the two mixed elements' chemical potentials differ as the energies of formation of AlSb and GaSb do, or as nearly as the contact allows", "AlGaSb₂ is an ordered crystal, which stands for the alloy with equal parts", "a parent compound's calculated gap is 0.2 to 0.4 eV too narrow, so this crystal's is probably narrower than the real alloy's"], "caution": "Some of these results are doubtful; see the notes after them.", "electron_barrier_eV": 0.18, "hole_barrier_eV": 0.67, "hse06_band_gap_eV": 0.85, "interface_energy_J_per_m2": -1.71, "interface_energy_with_no_reservoir_J_per_m2": -1.59, "values_are": "means over the cells", "cells_without_a_result": 0, "barrier_standard_error_eV": 0.1, "barrier_standard_error_is": "from the difference between a cell's two interfaces", "chemical_potentials_against_the_elements_eV": {"Al": -0.3, "Ga": -0.23, "Sb": -0.23, "Lu": 0.0}, "cells": [{"contact_face": "(0001)", "contact_strains_percent": [5.1, 1.1], "area_angstrom2": 57.0, "formula": "Al12Ga12Lu31Sb29", "electron_barrier_eV": 0.16, "hole_barrier_eV": 0.69, "interface_energy_J_per_m2": -2.12, "rough_electron_barriers_at_the_semiconductors_upper_and_lower_faces_from_the_field_in_its_middle_eV": [-0.14, 0.45], "k_mesh": [4, 4, 1], "largest_force_eV_per_angstrom": 0.086, "relaxation_settled": true, "thickest_mixed_layer_angstrom": 3.2, "contact_atoms": 31, "contact_atoms_over_3.6_angstrom_from_the_semiconductors": 10, "structure_from_the_learned_potential": {"lattice_angstrom": [[4.358, 4.358, 0.0], [-8.716, 4.358, 0.0], [1.903, -3.88, 42.411]], "species": ["Lu", "Lu", "Lu", "Lu", "Lu", "Sb", "Sb", "Sb", "Lu", "Lu", "Lu", "Sb", "Lu", "Sb", "Lu", "Al", "Al", "Al", "Sb", "Sb", "Sb", "Ga", "Ga", "Ga", "Sb", "Sb", "Sb", "Al", "Al", "Al", "Sb", "Sb", "Sb", "Ga", "Ga", "Ga", "Sb", "Sb", "Sb", "Al", "Al", "Al", "Sb", "Sb", "Sb", "Ga", "Ga", "Ga", "Sb", "Sb", "Sb", "Al", "Al", "Al", "Sb", "Sb", "Sb", "Ga", "Ga", "Ga", "Lu", "Lu", "Lu", "Lu", "Lu", "Lu", "Sb", "Sb", "Sb", "Lu", "Lu", "Lu", "Lu", "Lu", "Lu", "Lu", "Lu", "Lu", "Lu", "Lu", "Lu", "Lu", "Lu", "Lu"], "cartesian_positions_angstrom": [[1.752, 5.465, -17.594], [-5.3, 3.656, -17.458], [0.634, 2.188, -17.489], [-1.974, 4.751, -17.524], [-4.489, 7.245, -17.366], [-0.328, 0.589, -15.151], [-0.046, 5.06, -15.105], [-4.467, 5.12, -14.902], [-2.291, 2.913, -14.739], [-2.284, 7.145, -14.214], [1.998, 2.732, -14.149], [-7.518, 4.786, -12.072], [0.335, 5.323, -12.024], [-1.926, 3.329, -11.932], [-4.49, 4.786, -11.833], [-2.174, 6.755, -11.118], [2.123, 2.855, -10.925], [-1.244, 0.985, -10.863], [-4.333, 6.596, -9.377], [-0.015, 6.55, -9.333], [0.223, 2.268, -9.068], [-4.362, 4.392, -7.758], [0.051, 0.024, -7.67], [-0.064, 4.463, -7.662], [-6.537, 4.358, -6.152], [2.179, 4.358, -6.152], [-2.179, 4.358, -6.152], [-2.179, 6.537, -4.608], [-6.537, 6.537, -4.608], [-2.179, 2.179, -4.608], [-4.358, 2.179, -3.064], [-4.358, 6.537, -3.064], [0.0, 2.179, -3.064], [-4.358, 4.358, -1.532], [0.0, 0.0, -1.532], [0.0, 4.358, -1.532], [-6.537, 4.358, 0.0], [2.179, 4.358, 0.0], [-2.179, 4.358, 0.0], [-2.179, 6.537, 1.544], [-6.537, 6.537, 1.544], [-2.179, 2.179, 1.544], [-4.358, 2.179, 3.088], [-4.358, 6.537, 3.088], [0.0, 2.179, 3.088], [-4.358, 4.358, 4.62], [0.0, 0.0, 4.62], [0.0, 4.358, 4.62], [-6.537, 4.358, 6.152], [2.179, 4.358, 6.152], [-2.179, 4.358, 6.152], [-2.178, 6.538, 7.664], [-6.538, 6.538, 7.663], [-2.18, 2.179, 7.663], [-4.36, 6.517, 9.251], [-0.003, 6.521, 9.254], [-0.003, 2.159, 9.251], [-0.008, 4.344, 11.082], [4.343, 4.342, 11.084], [-4.367, 4.351, 11.092], [-2.184, 6.531, 11.466], [2.174, 2.17, 11.461], [-2.184, 2.179, 11.462], [0.008, 4.357, 13.83], [4.353, 4.369, 13.837], [-4.357, 4.366, 13.838], [-2.131, 6.585, 14.47], [2.143, 2.158, 14.464], [-2.201, 2.162, 14.463], [-6.685, 4.45, 16.852], [0.158, 6.318, 16.853], [-0.466, 2.713, 16.917], [2.801, 3.8, 16.951], [-3.227, 5.34, 17.024], [-5.246, 6.056, 19.572], [-1.708, 6.905, 19.6], [0.856, 4.317, 19.594], [0.05, 0.795, 19.584], [-2.568, 3.332, 19.575], [-6.749, 4.548, 22.227], [-3.182, 5.354, 22.189], [-0.633, 2.793, 22.255], [2.87, 3.647, 22.233], [0.268, 6.261, 22.322]]}, "structure_relaxed_in_r2scan": {"lattice_angstrom": [[4.358, 4.358, 0.0], [-8.716, 4.358, 0.0], [1.894, -3.93, 42.49]], "species": ["Lu", "Lu", "Lu", "Lu", "Lu", "Sb", "Sb", "Sb", "Lu", "Lu", "Lu", "Sb", "Lu", "Sb", "Lu", "Al", "Al", "Al", "Sb", "Sb", "Sb", "Ga", "Ga", "Ga", "Sb", "Sb", "Sb", "Al", "Al", "Al", "Sb", "Sb", "Sb", "Ga", "Ga", "Ga", "Sb", "Sb", "Sb", "Al", "Al", "Al", "Sb", "Sb", "Sb", "Ga", "Ga", "Ga", "Sb", "Sb", "Sb", "Al", "Al", "Al", "Sb", "Sb", "Sb", "Ga", "Ga", "Ga", "Lu", "Lu", "Lu", "Lu", "Lu", "Lu", "Sb", "Sb", "Sb", "Lu", "Lu", "Lu", "Lu", "Lu", "Lu", "Lu", "Lu", "Lu", "Lu", "Lu", "Lu", "Lu", "Lu", "Lu"], "cartesian_positions_angstrom": [[1.705, 5.473, -17.604], [-5.342, 3.696, -17.506], [0.61, 2.196, -17.42], [-1.975, 4.764, -17.537], [-4.486, 7.252, -17.384], [-0.411, 0.554, -15.139], [-0.081, 5.036, -15.112], [-4.463, 5.101, -14.99], [-2.32, 2.87, -14.738], [-2.307, 7.146, -14.212], [1.958, 2.703, -14.118], [-7.598, 4.758, -12.101], [0.291, 5.396, -12.058], [-1.926, 3.376, -11.932], [-4.476, 4.87, -11.939], [-2.174, 6.823, -11.121], [2.143, 2.877, -10.963], [-1.25, 1.042, -10.839], [-4.336, 6.589, -9.356], [0.0, 6.535, -9.3], [0.278, 2.261, -9.05], [-4.365, 4.379, -7.76], [0.056, 0.018, -7.669], [-0.058, 4.454, -7.653], [-6.537, 4.358, -6.152], [2.179, 4.358, -6.152], [-2.179, 4.358, -6.152], [-2.179, 6.537, -4.608], [-6.537, 6.537, -4.608], [-2.179, 2.179, -4.608], [-4.358, 2.179, -3.064], [-4.358, 6.537, -3.064], [0.0, 2.179, -3.064], [-4.358, 4.358, -1.532], [0.0, 0.0, -1.532], [0.0, 4.358, -1.532], [-6.537, 4.358, 0.0], [2.179, 4.358, 0.0], [-2.179, 4.358, 0.0], [-2.179, 6.537, 1.544], [-6.537, 6.537, 1.544], [-2.179, 2.179, 1.544], [-4.358, 2.179, 3.088], [-4.358, 6.537, 3.088], [0.0, 2.179, 3.088], [-4.358, 4.358, 4.62], [0.0, 0.0, 4.62], [0.0, 4.358, 4.62], [-6.537, 4.358, 6.152], [2.179, 4.358, 6.152], [-2.179, 4.358, 6.152], [-2.18, 6.537, 7.658], [-6.534, 6.537, 7.658], [-2.181, 2.178, 7.663], [-4.357, 6.533, 9.228], [-0.007, 6.538, 9.23], [0.004, 2.17, 9.225], [0.003, 4.356, 11.096], [4.357, 4.347, 11.092], [-4.377, 4.354, 11.108], [-2.183, 6.509, 11.493], [2.177, 2.194, 11.486], [-2.18, 2.181, 11.472], [-0.005, 4.373, 13.836], [4.365, 4.36, 13.84], [-4.34, 4.379, 13.855], [-2.103, 6.592, 14.506], [2.12, 2.178, 14.485], [-2.183, 2.143, 14.476], [-6.652, 4.454, 16.826], [0.176, 6.347, 16.848], [-0.449, 2.713, 16.907], [2.832, 3.787, 16.948], [-3.232, 5.351, 17.017], [-5.303, 5.995, 19.612], [-1.778, 6.839, 19.628], [0.805, 4.268, 19.638], [0.005, 0.726, 19.615], [-2.633, 3.299, 19.607], [-6.71, 4.572, 22.286], [-3.141, 5.399, 22.225], [-0.597, 2.804, 22.267], [2.916, 3.668, 22.254], [0.284, 6.308, 22.359]]}}, {"contact_face": "(0001)", "contact_strains_percent": [1.1, -2.7], "area_angstrom2": 95.0, "formula": "Al20Ga19Lu58Sb44", "electron_barrier_eV": 0.15, "hole_barrier_eV": 0.69, "interface_energy_J_per_m2": -1.47, "rough_electron_barriers_at_the_semiconductors_upper_and_lower_faces_from_the_field_in_its_middle_eV": [0.08, 0.23], "depth_of_the_deepest_atom_whose_bonding_differs_from_the_bulks_angstrom": 4.6, "k_mesh": [4, 2, 1], "largest_force_eV_per_angstrom": 0.073, "relaxation_settled": true, "thickest_mixed_layer_angstrom": 3.6, "contact_atoms": 58, "contact_atoms_over_3.6_angstrom_from_the_semiconductors": 27, "structure_from_the_learned_potential": {"lattice_angstrom": [[4.358, 4.358, 0.0], [-13.075, 8.716, 0.0], [-3.876, 5.581, 41.563]], "species": ["Lu", "Lu", "Lu", "Lu", "Lu", "Lu", "Lu", "Lu", "Lu", "Sb", "Sb", "Sb", "Sb", "Sb", "Lu", "Lu", "Lu", "Lu", "Lu", "Al", "Al", "Al", "Al", "Al", "Lu", "Sb", "Sb", "Sb", "Sb", "Sb", "Ga", "Ga", "Ga", "Ga", "Ga", "Sb", "Sb", "Sb", "Sb", "Sb", "Al", "Al", "Al", "Al", "Al", "Sb", "Sb", "Sb", "Sb", "Sb", "Ga", "Ga", "Ga", "Ga", "Ga", "Sb", "Sb", "Sb", "Sb", "Sb", "Al", "Al", "Al", "Al", "Al", "Sb", "Sb", "Sb", "Sb", "Sb", "Ga", "Ga", "Ga", "Ga", "Ga", "Sb", "Sb", "Sb", "Sb", "Sb", "Al", "Al", "Al", "Al", "Al", "Sb", "Sb", "Sb", "Sb", "Sb", "Ga", "Lu", "Lu", "Lu", "Lu", "Lu", "Lu", "Lu", "Sb", "Sb", "Sb", "Ga", "Ga", "Sb", "Ga", "Lu", "Lu", "Lu", "Lu", "Lu", "Lu", "Lu", "Lu", "Lu", "Lu", "Lu", "Lu", "Lu", "Lu", "Lu", "Lu", "Lu", "Lu", "Lu", "Lu", "Lu", "Lu", "Lu", "Lu", "Lu", "Lu", "Lu", "Lu", "Lu", "Lu", "Lu", "Lu", "Lu", "Lu", "Lu", "Lu"], "cartesian_positions_angstrom": [[1.046, 3.89, -15.737], [-7.152, 7.287, -15.616], [-4.472, 5.21, -15.634], [-4.175, 8.648, -15.681], [-1.413, 6.434, -15.61], [-9.383, 10.131, -15.432], [-2.218, 2.822, -15.498], [-6.181, 11.312, -15.493], [0.241, 0.541, -15.379], [-6.494, 4.608, -13.552], [2.35, 4.928, -13.229], [-6.617, 9.23, -13.373], [-2.238, 4.856, -13.013], [-10.737, 9.135, -12.792], [0.057, 6.95, -12.564], [0.096, 2.796, -12.516], [-4.538, 6.962, -12.456], [-8.64, 11.483, -12.291], [-8.555, 6.705, -12.343], [-2.425, 8.689, -10.883], [-6.543, 9.377, -10.688], [1.338, 4.706, -10.504], [-11.157, 10.789, -10.385], [-6.545, 6.854, -10.119], [-1.802, 4.59, -9.916], [-0.267, 7.269, -9.696], [-0.71, 1.702, -9.578], [-8.688, 10.764, -9.299], [-4.028, 6.715, -9.286], [-9.036, 6.579, -9.203], [-8.745, 8.701, -7.64], [-4.373, 4.58, -7.625], [-4.337, 8.803, -7.661], [-0.001, -0.102, -7.691], [0.15, 4.322, -7.909], [-10.896, 8.716, -6.152], [-6.537, 4.358, -6.152], [-6.537, 8.716, -6.152], [2.179, 4.358, -6.152], [-2.179, 4.358, -6.152], [-6.537, 10.896, -4.608], [-2.179, 6.537, -4.608], [-6.537, 6.537, -4.608], [2.179, 2.179, -4.608], [-2.179, 2.179, -4.608], [-8.716, 6.537, -3.064], [0.0, 6.537, -3.064], [-4.358, 6.537, -3.064], [-8.716, 10.896, -3.064], [0.0, 2.179, -3.064], [-8.716, 8.716, -1.532], [-4.358, 4.358, -1.532], [-4.358, 8.716, -1.532], [0.0, 0.0, -1.532], [0.0, 4.358, -1.532], [-10.896, 8.716, 0.0], [-6.537, 4.358, 0.0], [-6.537, 8.716, 0.0], [2.179, 4.358, 0.0], [-2.179, 4.358, 0.0], [-6.537, 10.896, 1.544], [-2.179, 6.537, 1.544], [-6.537, 6.537, 1.544], [2.179, 2.179, 1.544], [-2.179, 2.179, 1.544], [-8.716, 6.537, 3.088], [0.0, 6.537, 3.088], [-4.358, 6.537, 3.088], [-8.716, 10.896, 3.088], [0.0, 2.179, 3.088], [-8.716, 8.716, 4.62], [-4.358, 4.358, 4.62], [-4.358, 8.716, 4.62], [0.0, 0.0, 4.62], [0.0, 4.358, 4.62], [-10.896, 8.716, 6.152], [-6.537, 4.358, 6.152], [-6.537, 8.716, 6.152], [2.179, 4.358, 6.152], [-2.179, 4.358, 6.152], [-6.599, 10.847, 7.729], [-2.164, 6.56, 7.682], [-6.576, 6.553, 7.763], [2.128, 2.17, 7.617], [-2.158, 2.197, 7.659], [0.058, 6.797, 9.243], [-8.906, 10.749, 9.254], [0.052, 2.247, 9.352], [-8.786, 6.532, 9.422], [-4.335, 6.497, 9.39], [-2.566, 8.693, 9.652], [-1.812, 4.645, 10.329], [2.003, 4.678, 10.364], [-11.397, 8.369, 10.382], [-8.188, 8.732, 11.526], [-4.88, 4.389, 11.748], [-4.167, 8.473, 11.971], [0.452, 2.262, 12.436], [-9.396, 12.377, 12.526], [-2.573, 2.671, 12.615], [-6.241, 10.659, 12.66], [-0.102, 5.066, 12.666], [-2.236, 6.456, 12.689], [-6.521, 6.613, 12.851], [-10.483, 9.215, 13.042], [2.029, 4.617, 14.845], [-8.592, 10.799, 14.895], [-3.93, 6.044, 14.971], [-0.325, 6.963, 15.008], [-9.28, 7.456, 15.057], [-6.093, 8.592, 15.098], [-7.065, 4.803, 15.161], [-1.28, 3.744, 15.126], [1.041, 1.102, 15.407], [-4.181, 8.002, 17.842], [-5.076, 4.584, 17.831], [-6.587, 10.488, 17.784], [-7.48, 6.984, 17.829], [-9.119, 12.743, 17.825], [-9.908, 9.41, 17.834], [-2.671, 2.175, 17.771], [0.656, 3.23, 17.835], [-1.78, 5.652, 17.808], [-7.078, 5.046, 20.593], [-3.721, 6.034, 20.566], [-9.523, 7.469, 20.534], [-6.13, 8.454, 20.527], [1.093, 1.176, 20.46], [-8.56, 10.836, 20.527], [-1.35, 3.622, 20.544], [2.069, 4.57, 20.541], [-0.315, 6.982, 20.574], [-4.184, 7.966, 23.264], [-5.048, 4.628, 23.351], [-6.51, 10.406, 23.238], [-7.574, 7.114, 23.258], [-9.023, 12.754, 23.177], [-10.076, 9.513, 23.242], [-2.65, 2.134, 23.366], [0.584, 3.16, 23.193], [-1.714, 5.674, 23.337]]}, "structure_relaxed_in_r2scan": {"lattice_angstrom": [[4.358, 4.358, 0.0], [-13.075, 8.716, 0.0], [-3.945, 5.56, 41.569]], "species": ["Lu", "Lu", "Lu", "Lu", "Lu", "Lu", "Lu", "Lu", "Lu", "Sb", "Sb", "Sb", "Sb", "Sb", "Lu", "Lu", "Lu", "Lu", "Lu", "Al", "Al", "Al", "Al", "Al", "Lu", "Sb", "Sb", "Sb", "Sb", "Sb", "Ga", "Ga", "Ga", "Ga", "Ga", "Sb", "Sb", "Sb", "Sb", "Sb", "Al", "Al", "Al", "Al", "Al", "Sb", "Sb", "Sb", "Sb", "Sb", "Ga", "Ga", "Ga", "Ga", "Ga", "Sb", "Sb", "Sb", "Sb", "Sb", "Al", "Al", "Al", "Al", "Al", "Sb", "Sb", "Sb", "Sb", "Sb", "Ga", "Ga", "Ga", "Ga", "Ga", "Sb", "Sb", "Sb", "Sb", "Sb", "Al", "Al", "Al", "Al", "Al", "Sb", "Sb", "Sb", "Sb", "Sb", "Ga", "Lu", "Lu", "Lu", "Lu", "Lu", "Lu", "Lu", "Sb", "Sb", "Sb", "Ga", "Ga", "Sb", "Ga", "Lu", "Lu", "Lu", "Lu", "Lu", "Lu", "Lu", "Lu", "Lu", "Lu", "Lu", "Lu", "Lu", "Lu", "Lu", "Lu", "Lu", "Lu", "Lu", "Lu", "Lu", "Lu", "Lu", "Lu", "Lu", "Lu", "Lu", "Lu", "Lu", "Lu", "Lu", "Lu", "Lu", "Lu", "Lu", "Lu"], "cartesian_positions_angstrom": [[1.129, 3.841, -15.746], [-7.115, 7.217, -15.592], [-4.473, 5.178, -15.541], [-4.196, 8.626, -15.659], [-1.393, 6.372, -15.583], [-9.297, 10.072, -15.416], [-2.173, 2.826, -15.473], [-6.138, 11.322, -15.49], [0.242, 0.527, -15.367], [-6.528, 4.529, -13.508], [2.325, 4.943, -13.238], [-6.691, 9.264, -13.417], [-2.313, 4.856, -12.996], [-10.743, 9.133, -12.818], [0.054, 6.891, -12.536], [0.084, 2.786, -12.524], [-4.617, 7.014, -12.427], [-8.713, 11.54, -12.314], [-8.572, 6.746, -12.384], [-2.419, 8.69, -10.817], [-6.414, 9.335, -10.714], [1.313, 4.639, -10.474], [-11.122, 10.718, -10.392], [-6.564, 6.834, -10.106], [-1.821, 4.61, -9.929], [-0.266, 7.28, -9.678], [-0.751, 1.712, -9.65], [-8.627, 10.756, -9.329], [-4.034, 6.729, -9.28], [-9.057, 6.626, -9.217], [-8.734, 8.722, -7.635], [-4.379, 4.611, -7.618], [-4.344, 8.825, -7.672], [-0.01, -0.095, -7.731], [0.151, 4.34, -7.904], [-10.896, 8.716, -6.152], [-6.537, 4.358, -6.152], [-6.537, 8.716, -6.152], [2.179, 4.358, -6.152], [-2.179, 4.358, -6.152], [-6.537, 10.896, -4.608], [-2.179, 6.537, -4.608], [-6.537, 6.537, -4.608], [2.179, 2.179, -4.608], [-2.179, 2.179, -4.608], [-8.716, 6.537, -3.064], [0.0, 6.537, -3.064], [-4.358, 6.537, -3.064], [-8.716, 10.896, -3.064], [0.0, 2.179, -3.064], [-8.716, 8.716, -1.532], [-4.358, 4.358, -1.532], [-4.358, 8.716, -1.532], [0.0, 0.0, -1.532], [0.0, 4.358, -1.532], [-10.896, 8.716, 0.0], [-6.537, 4.358, 0.0], [-6.537, 8.716, 0.0], [2.179, 4.358, 0.0], [-2.179, 4.358, 0.0], [-6.537, 10.896, 1.544], [-2.179, 6.537, 1.544], [-6.537, 6.537, 1.544], [2.179, 2.179, 1.544], [-2.179, 2.179, 1.544], [-8.716, 6.537, 3.088], [0.0, 6.537, 3.088], [-4.358, 6.537, 3.088], [-8.716, 10.896, 3.088], [0.0, 2.179, 3.088], [-8.716, 8.716, 4.62], [-4.358, 4.358, 4.62], [-4.358, 8.716, 4.62], [0.0, 0.0, 4.62], [0.0, 4.358, 4.62], [-10.896, 8.716, 6.152], [-6.537, 4.358, 6.152], [-6.537, 8.716, 6.152], [2.179, 4.358, 6.152], [-2.179, 4.358, 6.152], [-6.576, 10.857, 7.722], [-2.208, 6.585, 7.703], [-6.574, 6.546, 7.785], [2.136, 2.168, 7.627], [-2.157, 2.197, 7.662], [0.067, 6.768, 9.238], [-8.89, 10.765, 9.24], [0.071, 2.209, 9.359], [-8.797, 6.523, 9.442], [-4.369, 6.473, 9.43], [-2.515, 8.686, 9.621], [-1.832, 4.658, 10.323], [1.999, 4.654, 10.389], [-11.398, 8.328, 10.496], [-8.112, 8.807, 11.497], [-4.881, 4.361, 11.784], [-4.15, 8.47, 11.948], [0.414, 2.252, 12.41], [-9.373, 12.299, 12.537], [-2.548, 2.622, 12.584], [-6.19, 10.642, 12.728], [-0.13, 5.046, 12.657], [-2.276, 6.448, 12.687], [-6.524, 6.628, 12.848], [-10.371, 9.402, 13.031], [2.014, 4.561, 14.843], [-8.632, 10.785, 14.979], [-3.979, 6.066, 14.945], [-0.356, 6.927, 14.994], [-9.268, 7.477, 15.068], [-6.1, 8.587, 15.104], [-7.1, 4.808, 15.155], [-1.313, 3.712, 15.144], [1.006, 1.077, 15.399], [-4.154, 8.015, 17.907], [-5.065, 4.6, 17.863], [-6.568, 10.469, 17.816], [-7.484, 7.004, 17.869], [-9.118, 12.726, 17.877], [-9.932, 9.402, 17.883], [-2.698, 2.146, 17.788], [0.662, 3.196, 17.876], [-1.764, 5.646, 17.822], [-7.077, 5.043, 20.617], [-3.71, 6.016, 20.581], [-9.54, 7.456, 20.57], [-6.146, 8.448, 20.53], [1.102, 1.172, 20.467], [-8.566, 10.826, 20.562], [-1.346, 3.615, 20.534], [2.08, 4.568, 20.573], [-0.301, 6.972, 20.584], [-4.2, 7.957, 23.238], [-5.047, 4.616, 23.32], [-6.529, 10.417, 23.3], [-7.549, 7.097, 23.251], [-9.016, 12.743, 23.172], [-10.062, 9.503, 23.258], [-2.622, 2.139, 23.358], [0.605, 3.16, 23.168], [-1.708, 5.664, 23.359]]}}, {"contact_face": "(10-10)", "contact_strains_percent": [6.0, -6.9], "area_angstrom2": 76.0, "formula": "Al16Ga16Lu37Sb36", "electron_barrier_eV": 0.22, "hole_barrier_eV": 0.63, "interface_energy_J_per_m2": -1.55, "depth_of_the_deepest_atom_whose_bonding_differs_from_the_bulks_angstrom": 4.7, "k_mesh": [4, 2, 1], "largest_force_eV_per_angstrom": 0.061, "relaxation_settled": true, "thickest_mixed_layer_angstrom": 4.9, "contact_atoms": 37, "contact_atoms_over_3.6_angstrom_from_the_semiconductors": 9, "structure_from_the_learned_potential": {"lattice_angstrom": [[4.358, 4.358, 0.0], [-8.716, 8.716, 0.0], [1.948, 1.744, 38.177]], "species": ["Lu", "Lu", "Lu", "Lu", "Sb", "Sb", "Lu", "Sb", "Lu", "Sb", "Lu", "Lu", "Lu", "Al", "Al", "Lu", "Al", "Al", "Lu", "Sb", "Sb", "Sb", "Sb", "Ga", "Ga", "Ga", "Ga", "Sb", "Sb", "Sb", "Sb", "Al", "Al", "Al", "Al", "Sb", "Sb", "Sb", "Sb", "Ga", "Ga", "Ga", "Ga", "Sb", "Sb", "Sb", "Sb", "Al", "Al", "Al", "Al", "Sb", "Sb", "Sb", "Sb", "Ga", "Ga", "Ga", "Ga", "Sb", "Sb", "Sb", "Sb", "Al", "Al", "Al", "Al", "Sb", "Sb", "Sb", "Sb", "Ga", "Lu", "Ga", "Ga", "Lu", "Lu", "Lu", "Ga", "Sb", "Lu", "Sb", "Lu", "Sb", "Sb", "Lu", "Lu", "Lu", "Lu", "Lu", "Lu", "Lu", "Lu", "Lu", "Lu", "Lu", "Lu", "Lu", "Lu", "Lu", "Lu", "Lu", "Lu", "Lu", "Lu"], "cartesian_positions_angstrom": [[-1.898, 6.688, -15.995], [1.345, 5.516, -15.826], [-5.249, 7.938, -15.735], [-8.449, 8.78, -15.88], [-4.411, 10.585, -14.328], [-3.828, 6.469, -13.636], [1.632, 2.875, -13.809], [-0.966, 1.443, -13.609], [-2.025, 9.187, -13.524], [-0.023, 7.011, -13.619], [-1.656, 4.358, -13.235], [-4.901, 8.691, -11.754], [-8.344, 8.215, -11.82], [0.18, 8.807, -11.484], [-2.122, 6.861, -11.305], [1.418, 5.518, -11.393], [1.979, 2.262, -10.972], [-2.129, 10.427, -10.911], [-2.009, 4.366, -9.51], [-0.345, 1.777, -9.628], [-4.292, 6.607, -9.341], [-4.438, 10.781, -9.296], [-0.159, 6.816, -9.23], [-0.042, 8.882, -7.593], [-4.362, 8.688, -7.668], [-0.009, -0.035, -7.716], [0.153, 4.265, -7.817], [-2.179, 8.716, -6.152], [-6.537, 8.716, -6.152], [2.179, 4.358, -6.152], [-2.179, 4.358, -6.152], [-2.179, 6.537, -4.608], [-2.179, 10.896, -4.608], [2.179, 2.179, -4.608], [2.179, 6.537, -4.608], [0.0, 6.537, -3.064], [-4.358, 6.537, -3.064], [-4.358, 10.896, -3.064], [0.0, 2.179, -3.064], [0.0, 8.716, -1.532], [-4.358, 8.716, -1.532], [0.0, 0.0, -1.532], [0.0, 4.358, -1.532], [-2.179, 8.716, 0.0], [-6.537, 8.716, 0.0], [2.179, 4.358, 0.0], [-2.179, 4.358, 0.0], [-2.179, 6.537, 1.544], [-2.179, 10.896, 1.544], [2.179, 2.179, 1.544], [2.179, 6.537, 1.544], [0.0, 6.537, 3.088], [-4.358, 6.537, 3.088], [-4.358, 10.896, 3.088], [0.0, 2.179, 3.088], [0.0, 8.716, 4.62], [-4.358, 8.716, 4.62], [0.0, 0.0, 4.62], [0.0, 4.358, 4.62], [-2.179, 8.716, 6.152], [-6.537, 8.716, 6.152], [2.179, 4.358, 6.152], [-2.179, 4.358, 6.152], [-2.196, 6.539, 7.67], [-2.163, 10.898, 7.658], [2.132, 2.17, 7.68], [2.193, 6.544, 7.712], [-4.378, 10.989, 9.172], [-0.015, 6.561, 9.268], [0.003, 2.021, 9.304], [-4.351, 6.582, 9.322], [-5.532, 8.766, 10.502], [-2.546, 9.114, 10.661], [-4.008, 4.356, 10.916], [0.522, 3.961, 11.218], [-8.318, 8.591, 11.369], [-2.149, 2.259, 11.657], [-1.498, 5.803, 11.891], [2.474, 3.966, 12.964], [-2.49, 11.095, 13.11], [-5.323, 9.835, 13.155], [-3.376, 7.573, 13.274], [-0.527, 8.864, 13.596], [0.564, 2.126, 13.657], [-2.101, 3.844, 14.212], [1.02, 5.391, 15.042], [-4.225, 12.648, 15.184], [-2.054, 6.351, 15.691], [-5.297, 7.29, 15.658], [-3.144, 9.486, 16.185], [-6.43, 10.546, 16.319], [-0.782, 2.942, 16.638], [0.193, 8.415, 16.714], [-0.431, 5.723, 18.589], [2.659, 4.573, 18.188], [-3.696, 6.751, 18.513], [-7.121, 7.866, 18.293], [-1.678, 8.969, 19.43], [-2.562, 3.516, 19.501], [-4.862, 9.998, 19.306], [0.656, 2.366, 19.462], [-2.111, 6.254, 21.76], [1.197, 5.06, 21.525], [-5.322, 7.314, 21.222], [-4.364, 12.736, 21.134]]}, "structure_relaxed_in_r2scan": {"lattice_angstrom": [[4.358, 4.358, 0.0], [-8.716, 8.716, 0.0], [1.837, 1.751, 38.425]], "species": ["Lu", "Lu", "Lu", "Lu", "Sb", "Sb", "Lu", "Sb", "Lu", "Sb", "Lu", "Lu", "Lu", "Al", "Al", "Lu", "Al", "Al", "Lu", "Sb", "Sb", "Sb", "Sb", "Ga", "Ga", "Ga", "Ga", "Sb", "Sb", "Sb", "Sb", "Al", "Al", "Al", "Al", "Sb", "Sb", "Sb", "Sb", "Ga", "Ga", "Ga", "Ga", "Sb", "Sb", "Sb", "Sb", "Al", "Al", "Al", "Al", "Sb", "Sb", "Sb", "Sb", "Ga", "Ga", "Ga", "Ga", "Sb", "Sb", "Sb", "Sb", "Al", "Al", "Al", "Al", "Sb", "Sb", "Sb", "Sb", "Ga", "Lu", "Ga", "Ga", "Lu", "Lu", "Lu", "Ga", "Sb", "Lu", "Sb", "Lu", "Sb", "Sb", "Lu", "Lu", "Lu", "Lu", "Lu", "Lu", "Lu", "Lu", "Lu", "Lu", "Lu", "Lu", "Lu", "Lu", "Lu", "Lu", "Lu", "Lu", "Lu", "Lu"], "cartesian_positions_angstrom": [[-1.783, 6.692, -16.055], [1.295, 5.425, -15.771], [-5.114, 7.798, -15.868], [-8.361, 8.69, -15.862], [-4.547, 10.414, -14.446], [-3.638, 6.514, -13.664], [1.571, 2.799, -13.798], [-0.986, 1.324, -13.595], [-1.95, 9.392, -13.586], [0.032, 7.152, -13.679], [-1.529, 4.324, -13.329], [-4.919, 8.608, -11.828], [-8.412, 7.945, -11.91], [0.281, 8.891, -11.558], [-2.003, 7.025, -11.307], [1.364, 5.441, -11.462], [1.95, 2.248, -10.949], [-2.141, 10.17, -10.863], [-1.965, 4.288, -9.513], [-0.42, 1.592, -9.838], [-4.32, 6.566, -9.342], [-4.481, 10.792, -9.254], [-0.124, 6.763, -9.237], [-0.038, 8.83, -7.588], [-4.357, 8.667, -7.672], [-0.016, 0.012, -7.734], [0.178, 4.089, -7.838], [-2.179, 8.716, -6.152], [-6.537, 8.716, -6.152], [2.179, 4.358, -6.152], [-2.179, 4.358, -6.152], [-2.179, 6.537, -4.608], [-2.179, 10.896, -4.608], [2.179, 2.179, -4.608], [2.179, 6.537, -4.608], [0.0, 6.537, -3.064], [-4.358, 6.537, -3.064], [-4.358, 10.896, -3.064], [0.0, 2.179, -3.064], [0.0, 8.716, -1.532], [-4.358, 8.716, -1.532], [0.0, 0.0, -1.532], [0.0, 4.358, -1.532], [-2.179, 8.716, 0.0], [-6.537, 8.716, 0.0], [2.179, 4.358, 0.0], [-2.179, 4.358, 0.0], [-2.179, 6.537, 1.544], [-2.179, 10.896, 1.544], [2.179, 2.179, 1.544], [2.179, 6.537, 1.544], [0.0, 6.537, 3.088], [-4.358, 6.537, 3.088], [-4.358, 10.896, 3.088], [0.0, 2.179, 3.088], [0.0, 8.716, 4.62], [-4.358, 8.716, 4.62], [0.0, 0.0, 4.62], [0.0, 4.358, 4.62], [-2.179, 8.716, 6.152], [-6.537, 8.716, 6.152], [2.179, 4.358, 6.152], [-2.179, 4.358, 6.152], [-2.191, 6.532, 7.687], [-2.114, 10.913, 7.674], [2.141, 2.164, 7.706], [2.222, 6.542, 7.701], [-4.335, 11.049, 9.119], [0.028, 6.438, 9.224], [0.0, 2.102, 9.308], [-4.308, 6.607, 9.376], [-5.551, 8.894, 10.413], [-2.713, 9.143, 10.781], [-4.209, 4.232, 10.824], [0.367, 4.039, 11.264], [-8.269, 8.639, 11.342], [-2.161, 2.319, 11.637], [-1.787, 5.793, 11.707], [2.438, 3.962, 12.817], [-2.512, 11.107, 13.102], [-5.352, 9.811, 13.156], [-3.408, 7.58, 13.315], [-0.564, 8.841, 13.547], [0.574, 2.185, 13.707], [-2.164, 3.812, 14.239], [0.982, 5.304, 14.98], [-4.291, 12.589, 15.096], [-2.045, 6.343, 15.664], [-5.32, 7.288, 15.662], [-3.134, 9.462, 16.13], [-6.435, 10.456, 16.451], [-0.847, 2.976, 16.744], [0.137, 8.458, 16.73], [-0.323, 5.831, 18.543], [2.663, 4.48, 18.256], [-3.714, 6.762, 18.543], [-7.188, 7.772, 18.35], [-1.661, 8.935, 19.563], [-2.5, 3.702, 19.65], [-4.965, 9.955, 19.504], [0.556, 2.275, 19.627], [-2.139, 6.28, 21.96], [1.09, 4.971, 21.608], [-5.357, 7.294, 21.379], [-4.412, 12.648, 21.314]]}}], "notes_on_the_results": {"notes": ["in cells 1, 2 and 3 the two interfaces together are rich in the semiconductor's anions, as the search could choose among a face's endings and add atoms; a real contact with fewer to draw on could have another barrier", "at electron barriers under 0.15 eV the Fermi level is inside r²SCAN's own conduction band, whose electrons may hold the barrier up", "in all of its cells the two crystals have mixed, so the interface isn't abrupt: the barrier there is that of the mixed layer found, and not of the contact's own crystal and face, and the interface energy includes the heat of that reaction, as far as this thin cell and short search let it go", "the search could add or remove atoms at the chemical potentials given, as if from a reservoir, and the interface energy includes what that gained; had the two crystals been their only source, with pure elements left over or the alloy's proportions shifted, the same cells would give −1.59 J/m², or less if those elements reacted in turn", "along (001) this ordered alloy is a stack of pure planes, and the search tried only three of each face's four endings, so which parent compound's layer meets the contact, and a surplus of up to a plane, may come from that limit or from only a slight preference"]}, "run_times": ["structure search with the learned potential PET-MAD, 3 runs (84 to 141 atoms): 593 to 786 s each on 16 vCPUs (AMD EPYC).", "r²SCAN relaxation in our DFT code, 3 runs (84 to 141 atoms): 482 to 3,489 s each on 16 vCPUs (AMD EPYC, Intel Xeon).", "r²SCAN single point in our DFT code, 3 runs (84 to 141 atoms): 278 to 1,187 s each on 16 vCPUs (AMD EPYC)."]}